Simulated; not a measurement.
{"material": "Sb(0001) on HfC(001) (rock salt structure)", "family": "metal films on conducting carbides and nitrides", "design": {"metal": "Sb(0001)", "substrate": "HfC(001)"}, "interface": "Sb(0001) on HfC(001) (rock salt structure)", "metal_structure": "α-arsenic", "model": "A clean film on a clean face, at 0 K. It is strained to a common cell with at least six of its atoms to a layer, and never to a smaller one or a multiple of that, even where the two lattices match, so it usually meets the face at many different sites. The work of adhesion is the work to part them, or twice the metal's surface energy if that is less. The contact angle follows from it by the Young–Dupré equation.", "method": "r²SCAN+rVV10 with PAW at 450 eV, in the DFT code. The learned potential PET-MAD searched for the face's reconstruction and the film's placing, and DFT relaxed the lowest that it found, with the ceramic's lower half held and the film's outer layers rigid. There is no dipole correction. Each material's crystal and surface energy, and an insulator's band edges, were calculated once beforehand, and aren't among this design's timed runs.", "check_against_measurements": {"summary": "The work of adhesion was compared with published wetting, mostly read at second hand (Samsonov 1980, Xiao 1996, Nicholas 1998, Frage 2002, and others). Nearly all is of liquid drops, whose works were divided by 0.78, the median ratio of the liquids' measured tensions to the calculated surface energies. Only six pairs on these crystals were scored, too few for a verdict. Changes between Ag, Cu, Co and Ni on TiN were 0.89 J/m² off, against 1.68 for predicting none. The one change of substrate was 2.7 J/m² off, against a single doubtful angle for Co on ZrN, so the least change is supported only for a change of metal. On TiN and TiC, Ag, Cu, Co and Sn came out 0.5 to 1.2 J/m² too high. Pairs that reacted in the laboratory or were disputed were left out, though some are allowed here, such as Co on TiC. The angle was not scored, and the height is unchecked. Those six are all on the rock salt structure. Two that were found later, Cu on Mo₂C and Ag on Ti₂SnC, were missed by 0.1 and 0.2 J/m². The second was calculated to wet fully, so its value is just twice silver's surface energy. The other structures are unchecked, as are films of Sb, Bi and compounds.", "properties": {"work of adhesion": {"bar": "missed, with an error in a change of 1.30 J/m² where at most 0.45 was allowed, on 4 independent changes where 8 were needed", "least_change_taken_as_resolved": "1.5 J/m²"}}}, "work_of_adhesion_J_per_m2": 0.6, "work_to_part_J_per_m2": 0.7, "work_to_part_before_sides_relax_J_per_m2": 0.87, "work_to_part_by_PET_MAD_J_per_m2": 0.48, "given_back_as_sides_relax_J_per_m2": {"film": 0.14, "ceramic": 0.03}, "contact_angle_degrees": 0, "metal_surface_energy_J_per_m2": 0.3, "ceramic_surface_energy_mean_of_both_faces_J_per_m2": 2.18, "first_layer_above_highest_ceramic_atom_angstrom": 2.67, "first_layer_to_nearest_ceramic_atom": {"Sb–C": {"least_angstrom": 2.26, "mean_angstrom": 3.05, "film_atoms": 7, "film_atoms_near_the_least": 2, "near_means_within_angstrom": 0.35}, "Sb–Hf": {"least_angstrom": 2.97, "mean_angstrom": 3.05, "film_atoms": 7, "film_atoms_near_the_least": 7, "near_means_within_angstrom": 0.35}}, "in_the_top_angstrom_of_a_cell_of_the_bare_face": "1 C and 1 Hf", "area_angstrom2": 117.9, "film_principal_strains": [0.0699, -0.0293], "angle_as_laid_between_film_shortest_in_plane_bond_and_face_shortest_repeat_degrees": 12.5, "k_mesh": [6, 1, 1], "crystals": ["Sb is indexed in R-3m, with a = 4.328 Å, c = 11.344 Å, as DFT relaxed it. It started from the Crystallography Open Database's entry 9009655, which PET-MAD relaxed first."], "structure_relaxed_by_PET_MAD": {"cell_angstrom": [[3.274, 3.274, 0.0], [-19.644, 16.37, 0.0], [0.0, 0.0, 29.826]], "elements": ["C", "C", "C", "C", "C", "C", "C", "C", "C", "C", "C", "Hf", "Hf", "Hf", "Hf", "Hf", "Hf", "Hf", "Hf", "Hf", "Hf", "Hf", "C", "C", "C", "C", "C", "C", "C", "C", "C", "C", "C", "Hf", "Hf", "Hf", "Hf", "Hf", "Hf", "Hf", "Hf", "Hf", "Hf", "Hf", "C", "C", "C", "C", "C", "C", "C", "C", "C", "C", "C", "Hf", "Hf", "Hf", "Hf", "Hf", "Hf", "Hf", "Hf", "Hf", "Hf", "Hf", "C", "C", "C", "C", "C", "C", "C", "C", "C", "C", "C", "Hf", "Hf", "Hf", "Hf", "Hf", "Hf", "Hf", "Hf", "Hf", "Hf", "Hf", "Sb", "Sb", "Sb", "Sb", "Sb", "Sb", "Sb", "Sb", "Sb", "Sb", "Sb", "Sb", "Sb", "Sb", "Sb", "Sb", "Sb", "Sb", "Sb", "Sb", "Sb", "Sb", "Sb", "Sb", "Sb", "Sb", "Sb", "Sb", "Sb", "Sb", "Sb", "Sb", "Sb", "Sb", "Sb", "Sb", "Sb", "Sb", "Sb", "Sb", "Sb", "Sb"], "positions_angstrom": [[-14.733, 18.007, 5.5], [-11.459, 14.733, 5.5], [-14.733, 14.733, 5.5], [-8.185, 11.459, 5.5], [-11.459, 11.459, 5.5], [-4.911, 8.185, 5.5], [-8.185, 8.185, 5.5], [-1.637, 4.911, 5.5], [-4.911, 4.911, 5.5], [-18.008, 18.007, 5.5], [-1.637, 1.636, 5.5], [-16.37, 16.371, 5.581], [-13.096, 13.096, 5.581], [-13.096, 16.371, 5.581], [-9.822, 9.822, 5.581], [-9.822, 13.096, 5.581], [-6.548, 6.548, 5.581], [-6.548, 9.822, 5.581], [-3.274, 3.274, 5.581], [-3.274, 6.548, 5.581], [0.0, 0.0, 5.581], [-0.0, 3.274, 5.581], [-16.37, 16.37, 7.819], [-13.096, 13.096, 7.819], [-13.096, 16.37, 7.819], [-9.822, 9.822, 7.819], [-9.822, 13.096, 7.819], [-6.548, 6.548, 7.819], [-6.548, 9.822, 7.819], [-3.274, 3.274, 7.819], [-3.274, 6.548, 7.819], [0.0, 0.0, 7.819], [-0.0, 3.274, 7.819], [-14.733, 18.007, 7.819], [-11.459, 14.733, 7.819], [-14.733, 14.733, 7.819], [-8.185, 11.459, 7.819], [-11.459, 11.459, 7.819], [-4.911, 8.185, 7.819], [-8.185, 8.185, 7.819], [-1.637, 4.911, 7.819], [-4.911, 4.911, 7.819], [1.637, 1.637, 7.819], [-1.637, 1.637, 7.819], [-14.726, 17.998, 10.171], [-11.466, 14.738, 10.156], [-14.734, 14.731, 10.167], [-8.185, 11.457, 10.147], [-11.458, 11.456, 10.148], [-4.913, 8.185, 10.16], [-8.18, 8.178, 10.156], [-1.639, 4.911, 10.148], [-4.917, 4.915, 10.148], [1.638, 1.633, 10.148], [-1.637, 1.635, 10.148], [-16.374, 16.376, 10.121], [-13.087, 13.09, 10.118], [-13.094, 16.369, 10.105], [-9.83, 9.832, 10.114], [-9.809, 13.086, 10.112], [-6.552, 6.554, 10.104], [-6.555, 9.832, 10.116], [-3.26, 3.263, 10.114], [-3.265, 6.541, 10.107], [-0.011, 0.013, 10.114], [-0.001, 3.277, 10.119], [-16.354, 16.352, 12.421], [-13.108, 13.108, 12.412], [-13.1, 16.376, 12.551], [-9.824, 9.823, 12.438], [-9.824, 13.096, 12.432], [-6.527, 6.527, 12.496], [-6.542, 9.814, 12.413], [-3.285, 3.282, 12.422], [-3.294, 6.569, 12.395], [3.272, 3.272, 12.428], [-0.005, 3.275, 12.44], [-14.768, 18.045, 12.386], [-11.411, 14.69, 12.366], [-14.725, 14.727, 12.38], [-8.185, 11.462, 12.421], [-11.455, 11.458, 12.413], [-4.91, 8.187, 12.367], [-8.224, 8.228, 12.377], [-1.636, 4.912, 12.402], [-4.878, 4.881, 12.352], [1.627, 1.65, 12.394], [-1.639, 1.642, 12.427], [1.543, 4.956, 15.496], [-14.022, 20.527, 15.224], [-3.6, 10.117, 14.77], [0.779, 8.994, 15.285], [-8.715, 15.212, 15.413], [-4.593, 14.369, 15.451], [-9.676, 19.441, 14.854], [3.96, 5.814, 16.929], [-11.459, 21.24, 16.49], [-1.126, 10.921, 16.282], [-0.209, 6.715, 16.893], [-6.332, 16.105, 16.911], [-5.392, 11.896, 16.811], [-10.522, 17.024, 16.652], [2.149, 7.615, 19.035], [3.084, 3.405, 19.035], [-2.996, 12.76, 19.035], [-2.06, 8.55, 19.035], [-8.141, 17.905, 19.035], [-7.205, 13.695, 19.035], [-12.35, 18.84, 19.035], [1.37, 5.12, 20.545], [-14.065, 20.555, 20.545], [-3.776, 10.265, 20.545], [0.434, 9.33, 20.545], [-8.92, 15.41, 20.545], [-4.711, 14.475, 20.545], [-9.856, 19.62, 20.545], [3.864, 5.9, 22.816], [-11.571, 21.335, 22.816], [-1.281, 11.045, 22.816], [-0.346, 6.835, 22.816], [-6.426, 16.19, 22.816], [-5.49, 11.98, 22.816], [-10.636, 17.125, 22.816], [2.149, 7.615, 24.326], [3.084, 3.405, 24.326], [-2.996, 12.76, 24.326], [-2.06, 8.55, 24.326], [-8.141, 17.905, 24.326], [-7.205, 13.695, 24.326], [-12.35, 18.84, 24.326]]}, "structure_relaxed_by_DFT": {"cell_angstrom": [[3.274, 3.274, 0.0], [-19.644, 16.37, 0.0], [0.0, 0.0, 29.826]], "elements": ["C", "C", "C", "C", "C", "C", "C", "C", "C", "C", "C", "Hf", "Hf", "Hf", "Hf", "Hf", "Hf", "Hf", "Hf", "Hf", "Hf", "Hf", "C", "C", "C", "C", "C", "C", "C", "C", "C", "C", "C", "Hf", "Hf", "Hf", "Hf", "Hf", "Hf", "Hf", "Hf", "Hf", "Hf", "Hf", "C", "C", "C", "C", "C", "C", "C", "C", "C", "C", "C", "Hf", "Hf", "Hf", "Hf", "Hf", "Hf", "Hf", "Hf", "Hf", "Hf", "Hf", "C", "C", "C", "C", "C", "C", "C", "C", "C", "C", "C", "Hf", "Hf", "Hf", "Hf", "Hf", "Hf", "Hf", "Hf", "Hf", "Hf", "Hf", "Sb", "Sb", "Sb", "Sb", "Sb", "Sb", "Sb", "Sb", "Sb", "Sb", "Sb", "Sb", "Sb", "Sb", "Sb", "Sb", "Sb", "Sb", "Sb", "Sb", "Sb", "Sb", "Sb", "Sb", "Sb", "Sb", "Sb", "Sb", "Sb", "Sb", "Sb", "Sb", "Sb", "Sb", "Sb", "Sb", "Sb", "Sb", "Sb", "Sb", "Sb", "Sb"], "positions_angstrom": [[-14.733, 18.007, 5.5], [-11.459, 14.733, 5.5], [-14.733, 14.733, 5.5], [-8.185, 11.459, 5.5], [-11.459, 11.459, 5.5], [-4.911, 8.185, 5.5], [-8.185, 8.185, 5.5], [-1.637, 4.911, 5.5], [-4.911, 4.911, 5.5], [-18.008, 18.007, 5.5], [-1.637, 1.636, 5.5], [-16.37, 16.371, 5.581], [-13.096, 13.096, 5.581], [-13.096, 16.371, 5.581], [-9.822, 9.822, 5.581], [-9.822, 13.096, 5.581], [-6.548, 6.548, 5.581], [-6.548, 9.822, 5.581], [-3.274, 3.274, 5.581], [-3.274, 6.548, 5.581], [0.0, 0.0, 5.581], [0.0, 3.274, 5.581], [-16.37, 16.37, 7.819], [-13.096, 13.096, 7.819], [-13.096, 16.37, 7.819], [-9.822, 9.822, 7.819], [-9.822, 13.096, 7.819], [-6.548, 6.548, 7.819], [-6.548, 9.822, 7.819], [-3.274, 3.274, 7.819], [-3.274, 6.548, 7.819], [0.0, 0.0, 7.819], [0.0, 3.274, 7.819], [-14.733, 18.007, 7.819], [-11.459, 14.733, 7.819], [-14.733, 14.733, 7.819], [-8.185, 11.459, 7.819], [-11.459, 11.459, 7.819], [-4.911, 8.185, 7.819], [-8.185, 8.185, 7.819], [-1.637, 4.911, 7.819], [-4.911, 4.911, 7.819], [1.637, 1.637, 7.819], [-1.637, 1.637, 7.819], [-14.734, 18.007, 10.142], [-11.464, 14.737, 10.142], [-14.733, 14.733, 10.144], [-8.189, 11.462, 10.123], [-11.459, 11.458, 10.124], [-4.914, 8.187, 10.154], [-8.181, 8.18, 10.143], [-1.636, 4.909, 10.122], [-4.911, 4.91, 10.141], [1.638, 1.635, 10.121], [-1.638, 1.637, 10.12], [-16.377, 16.376, 10.114], [-13.092, 13.092, 10.114], [-13.095, 16.368, 10.102], [-9.835, 9.833, 10.114], [-9.815, 13.088, 10.113], [-6.554, 6.552, 10.105], [-6.555, 9.827, 10.117], [-3.262, 3.261, 10.108], [-3.264, 6.537, 10.102], [-0.007, 0.006, 10.11], [-0.0, 3.273, 10.111], [-16.35, 16.35, 12.412], [-13.098, 13.098, 12.406], [-13.117, 16.392, 12.475], [-9.825, 9.821, 12.43], [-9.833, 13.104, 12.425], [-6.51, 6.509, 12.485], [-6.552, 9.823, 12.426], [-3.275, 3.273, 12.412], [-3.279, 6.554, 12.417], [3.274, 3.272, 12.426], [0.001, 3.27, 12.425], [-14.752, 18.025, 12.372], [-11.433, 14.706, 12.367], [-14.738, 14.736, 12.372], [-8.193, 11.465, 12.402], [-11.463, 11.461, 12.409], [-4.904, 8.176, 12.365], [-8.228, 8.226, 12.374], [-1.627, 4.9, 12.384], [-4.881, 4.879, 12.348], [1.626, 1.646, 12.38], [-1.636, 1.633, 12.402], [1.538, 4.972, 15.452], [-14.023, 20.546, 15.164], [-3.591, 10.13, 14.69], [0.782, 9.0, 15.173], [-8.738, 15.242, 15.415], [-4.65, 14.434, 15.414], [-9.608, 19.408, 14.785], [3.96, 5.824, 16.891], [-11.416, 21.217, 16.332], [-1.094, 10.904, 16.128], [-0.219, 6.73, 16.842], [-6.365, 16.144, 16.914], [-5.458, 11.968, 16.745], [-10.498, 17.019, 16.734], [2.14, 7.633, 18.936], [3.075, 3.424, 18.936], [-3.005, 12.778, 18.936], [-2.07, 8.569, 18.936], [-8.15, 17.923, 18.936], [-7.215, 13.714, 18.936], [-12.36, 18.859, 18.936], [1.36, 5.139, 20.446], [-14.075, 20.574, 20.446], [-3.785, 10.284, 20.446], [0.425, 9.348, 20.446], [-8.93, 15.429, 20.446], [-4.72, 14.493, 20.446], [-9.865, 19.638, 20.446], [3.855, 5.918, 22.717], [-11.58, 21.353, 22.717], [-1.29, 11.063, 22.717], [-0.355, 6.854, 22.717], [-6.435, 16.208, 22.717], [-5.5, 11.999, 22.717], [-10.645, 17.144, 22.717], [2.14, 7.633, 24.227], [3.075, 3.424, 24.227], [-3.005, 12.778, 24.227], [-2.07, 8.569, 24.227], [-8.15, 17.923, 24.227], [-7.215, 13.714, 24.227], [-12.36, 18.859, 24.227]]}, "work_of_adhesion_is_capped": "The calculated work to part is larger than the metal's own work of cohesion, so the work of adhesion is the latter. The work to part is the interface's, and a margin of under about 0.1 J/m² doesn't settle which would break first.", "run_times": ["search of a film's placings with PET-MAD (130 atoms): 92 s on 16 vCPUs (AMD EPYC).", "r²SCAN+rVV10 relaxation of a slab, 5 runs (42 to 130 atoms): 69 to 518 s each on 16 vCPUs (AMD EPYC, Intel Xeon)."]}